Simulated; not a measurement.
{"formula": "Ba5Ta4O15", "space_group": "P-3m1", "property": "point defect", "of": {"defect": "N on O's site", "site": ["O", "3e", 0.5, 0, 0]}, "method": {"name": "HSE06 supercell at one k-point, with the atoms held where r²SCAN left them after a search in PBEsol, and corrected for its size", "program": "VASP 6.6.1, with our DFT code for the band gap and the permittivities, and pydefect 0.10.1 for the correction", "known_error": "Only two deep acceptors' levels were checked, which were 0.06 and 0.13 eV deeper than measured."}, "notes": ["Charges from +1 to −1 were calculated, in a supercell of 72 atoms whose images lie 10.0 Å apart. There, at one mean-value k-point, away from Γ, VASP relaxed nine defect structures with PBEsol, and then, with r²SCAN, the best at each charge that the defect held. A relaxation stops, often at its first step in the second functional, once it is predicted to gain under 4 meV more in the first or 8 meV in the second, and that gain is counted. One that runs out of steps may have up to 50 meV left. The size correction (after Kumagai and Oba) uses a static permittivity of 19 to 49 by axis. Of three sites it is on the one that is lowest at a charge of −1, by 0.01 and 0.99 eV in PBEsol. Its other charges were started only there, and on another site its levels may differ.", "Each charge's spin was chosen in PBEsol, at a k-point that splits degenerate levels, so a higher one may be the true one. Only the nearest neighbours are listed, so longer bonds may be left out.", "In such a compound of Ta, HSE06's gap may be too wide as well as too narrow, and the levels' depths err with it.", "The remaining notes are on the crystal's structure and ground state.", "In a wide-gap oxide of Ti, V, Nb, Ta, Mo or W, the gap in r²SCAN is typically 0 to 15% below the measured edge of absorption, by our tests.", "With spin–orbit coupling a gap in r²SCAN is usually too narrow, so it needn't be nearer the real one than the gap without."], "values": {"host_band_gap_eV": 4.53, "stable_charges": [1, 0, -1], "transition_levels": [{"charges": "+1/0", "above_valence_band_eV": 1.23, "below_conduction_band_eV": 3.3}, {"charges": "0/-1", "above_valence_band_eV": 1.56, "below_conduction_band_eV": 2.97}]}, "structure": {"cell": {"a": 5.8, "c": 11.85}, "sites": [["Ba", "1a", 0, 0, 0], ["Ba", "2d", "1/3", "2/3", 0.2114], ["Ba", "2d", "1/3", "2/3", 0.5681], ["Ta", "2c", 0, 0, 0.3137], ["Ta", "2d", "1/3", "2/3", 0.8962], ["O", "3e", 0.5, 0, 0], ["O", "6i", 0.1633, 0.8367, 0.3859], ["O", "6i", 0.1689, 0.8311, 0.8093]], "relaxed_in": "r²SCAN", "starting_structure": "a measured one from the Crystallography Open Database"}, "ground_state": {"method": "r²SCAN", "program": "our DFT code", "energy_above_hull_meV_per_atom": 0, "magnetic_order": "none"}, "notes_on_the_results": {"notes": ["VASP then ran HSE06 on three of the defect's structures and on the perfect cell, with the atoms held. Those are the states that were stable in r²SCAN or might become so, and the hybrid hasn't tested any other charge. The valence-band top is the perfect cell's highest level, moved by r²SCAN's step from its k-point to the true top, and the gap of 4.5 eV is HSE06's by our DFT code. These values leave out spin–orbit coupling, which narrows the ground state's gap by 0.11 eV.", "As the Fermi level rises through the gap, the defect's charge goes from +1 to 0, then −1. (+1/0) lies 1.23 eV above the valence-band top and 3.30 eV below the conduction-band bottom. (0/−1) lies 1.56 eV above the valence-band top and 2.97 eV below the conduction-band bottom.", "Counting from the valence-band top, the study from r²SCAN's energies, in the same gap, has (+1/0) at 1.26 eV; (0/−1) at 1.59 eV.", "At a charge of −1, it has 2 Ta at 2.00 Å and 2 Ba at 2.90 Å, where O had 2 Ta at 2.08 Å and 2 Ba at 2.90 Å. At a charge of 0, with one unpaired electron and 65% of the atoms' spin on one N, it has 2 Ta at 2.12 Å and 2 Ba at 2.92 Å, where O had 2 Ta at 2.08 Å and 2 Ba at 2.90 Å. At a charge of +1, with two unpaired electrons and 67% of the atoms' spin on one N, it has 2 Ta at 2.20 Å and 4 Ba at 2.95 to 3.04 Å, where O had 2 Ta at 2.08 Å and 4 Ba at 2.90 to 3.01 Å."]}, "run_times": {"this_property": ["Our DFT code, HSE06 single point with band energies (24 atoms, 36 k-points, bands at 1 k-point): 71 s on 16 vCPUs (AMD EPYC).", "Our DFT code, r²SCAN single point with band energies (24 atoms, 75 k-points, bands at 4 k-points): 15 s on 4 vCPUs (AMD EPYC).", "Our DFT code, r²SCAN DFPT Γ-point phonons, permittivity and Born charges with their ground state (24 atoms, 36 k-points, further k-points of its own for the field's response): 56 s on 16 vCPUs (AMD EPYC).", "pydefect, finite-size charge corrections, 11 runs: 2 to 3 s each on 4 vCPUs (AMD EPYC), summing to 24 s.", "Its runs, timed or not, include those on the perfect crystal, and the semilocal search for the defect's structures."]}}